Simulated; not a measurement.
{"formula": "RbLaUS4", "space_group": "Imma", "property": "magnetic ground state among collinear orders", "method": {"name": "r²SCAN+rVV10", "program": "dft", "known_error": "On compounds of Ce, Yb and the actinides in our tests, it told rightly whether a magnet has a net moment or is an antiferromagnet in 29 of 41, and gave moments to 30 of 43 that have no magnetic order. Its competing phases and elements may have used any of our builds. Put on one zero, their energies agreed within 0.13 meV per atom in nine of ten, but about one magnetic run in fifty ended in another state."}, "notes": ["The moments are spins alone, and a site's is that within a sphere whose radius is about 0.4 of its atom's shortest bond.", "A label such as S1 counts that element's sites, in the structure's order.", "The values with spin–orbit coupling rest on a further run, with no atom moved and the spins started along c. All the others leave it out. A small change in an actinide's spin doesn't show that the coupling matters little.", "A partly filled 5f shell has several states in r²SCAN, and a calculation can end in one that is up to 0.1 eV per atom above the lowest, with another gap and another ranking of the magnetic orders.", "The moments on uranium are the spins alone, without the orbital moment, which opposes the spin and is usually as large or larger. The real moments on uranium, and their order, may be quite different, or they may vanish.", "r²SCAN puts the filled 5f levels of uranium too high and the empty ones too low, so the real gap may be much wider than r²SCAN's.", "With spin–orbit coupling a gap in r²SCAN+rVV10 is usually too narrow, so it needn't be nearer the real one than the gap without."], "caution": "Some of these results are doubtful; see the notes after them.", "structure": {"cell": {"a": 8.449, "b": 8.869, "c": 12.097}, "sites": [["Rb", "4e", 0, 0.25, 0.6323], ["La", "4a", 0, 0, 0], ["U", "4c", 0.25, 0.25, 0.25], ["S", "8h", 0, 0.0518, 0.238], ["S", "8i", 0.2175, 0.25, 0.0282]], "relaxed_in": "r²SCAN+rVV10", "starting_structure": "a calculated one from the Alexandria database"}, "values": {"magnetic_order": "antiferromagnetic", "kind_of_order_is_decided_in_this_method": true, "net_moment_μB_per_formula_unit": 0.0, "site_moments_μB": {"U": [1.94, -1.94], "S1": [0.04, -0.04], "S2": [0.03, -0.03]}, "with_spin_orbit": {"sizes_of_spin_moments_μB": {"U": 1.82}}, "without_it_on_the_same_k_points": {"sizes_of_spin_moments_μB": {"U": 1.94}}, "list_of_orders": [{"order": "the ground state's order (spins opposed in none of the U–U pairs at 4.20 Å and half at 7.53 Å)", "energy_meV_per_magnetic_atom": -6.2}, {"order": "parallel spins", "energy_meV_per_magnetic_atom": 0}, {"order": "spins opposed in half of the U–U pairs at 4.20 Å and half at 7.53 Å", "energy_meV_per_magnetic_atom": 0.9}, {"order": "spins opposed in none of the U–U pairs at 4.20 Å and all at 7.53 Å", "energy_meV_per_magnetic_atom": 1.6}, {"order": "spins opposed in all of the U–U pairs at 4.20 Å and half at 7.53 Å", "energy_meV_per_magnetic_atom": 7.1}]}, "ground_state": {"method": "r²SCAN+rVV10", "program": "dft", "energy_above_hull_meV_per_atom": 123}, "notes_on_the_results": {"notes": ["By their coarse meshes of k-points, the list's energies can be several meV off.", "Spins are parallel out to 4.22 Å, and opposed in half of the U–U pairs at 7.50 Å and in none at 8.45 Å. The spins form alternating (011) layers, 7.2 Å apart.", "This is the lowest state found from eight collinear starts. The list's distances and energies, per U, are from rougher runs with fewer k-points, on the structure relaxed from parallel spins. With the two compared states relaxed and with the full k-points, this state lies 8.3 meV per U below parallel spins. The list leaves out further states, from +34 up."]}}